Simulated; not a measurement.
{"material": "Fm-3m TiC(100) on Pm-3n W(100)", "family": "joints between two conductors", "design": {"substrate": "W Pm-3n", "film": "TiC", "fit": 1}, "method": "One abrupt interface between two stoichiometric slabs in vacuum, at 0 K, with the film strained to the substrate. Indices are on the axes of each space group's standard setting. Each crystal was relaxed beforehand in r²SCAN+rVV10 in VASP. The learned potential PET-MAD ranked its faces and endings, and with D3 chose the arrangement, and but for magnetic metals and some other magnets set the film's thinning and inner displacements and each slab's far face, which DFT holds as they are. r²SCAN+rVV10 in our DFT code (PAW, 480 eV, dipole correction) relaxed up to 6 Å on each side of the interface, and the same atoms of each slab alone, for up to three pairs of endings. The values are those of the pair with the highest work of separation less the cost of its two cuts, which is the potential's less what the bare slabs gain in DFT.", "check_against_measurements": {"summary": "The works were compared with published values for 30 pairs. The 6 pairs of solid elements, whose values rest on estimated surface energies, were 0.27 J/m² off (root mean square), but the 24 of a metal on a carbide, nitride or boride, mostly measured as liquid drops and then raised by 28% (the median by which the solid metals' calculated surface energies exceed their liquids' measured surface tensions), were 1.3 J/m² too high on average, and their differences hardly beat predicting none (1.15 against 1.26 J/m²). The work functions of 41 faces, nearly all of elements, were 0.31 eV off, and 0.11 eV too low on average. Works between other compounds, and the distance, are unchecked. About a fifth of the library was added after this comparison: most of its magnets, ordered alloys and semimetals, every crystal of over 24 atoms, and those with Pr, Nd or a noble gas.", "properties": {"work of separation": {"bar": "missed, with an error in a change of 1.18 J/m², against a bar of 0.45 and 1.44 for predicting no change", "least_change_taken_as_resolved": "1.45 J/m²"}, "contact potential": {"bar": "missed, with an error in a change of 0.41 eV, against a bar of 0.30 and 0.82 for predicting no change", "least_change_taken_as_resolved": "0.45 eV"}}}, "warnings": ["Nothing tests how far the two crystals would react in time, or whether this interface could be grown. Other faces, endings or oxygen contents can give very different values."], "substrate": {"formula": "W", "space_group": "Pm-3n", "lattice_lengths_A": [5.037, 5.037, 5.037], "face": "(100)", "cells_in_the_ending": 1, "outer_planes_before_relaxing": "W₃, W at 1.3 Å, W₃ at 2.5 Å", "bare_work_function_eV": 5.13}, "film": {"formula": "TiC", "space_group": "Fm-3m", "lattice_lengths_A": [4.326, 4.326, 4.326], "face": "(100)", "cells_in_the_ending": 1, "outer_planes_before_relaxing": "TiC, TiC at 2.2 Å", "on_the_relaxed_bare_face": "each element's outermost atom lies at a depth of 0.0 Å for C and 0.1 Å for Ti", "note": "The lattice lengths are the unstrained crystal's, and the bare levels the strained film's.", "bare_work_function_eV": 4.68}, "fit": "5 cells of TiC(100) on 2 of W(100), with [031] along [011], in 50.7 Å² and 100 atoms; the film is strained by +4.2% and +4.2% in the plane and −1.7% along its normal", "values": {"work_of_separation_J_per_m2": 4.32, "shortest_distance_across_A": 2.17, "contact_potential_eV": -0.45}, "standard_errors": {}, "definitions": {"work_of_separation_J_per_m2": "The energy to part the interface into two relaxed slabs, with the film still strained.", "shortest_distance_across_A": "The shortest distance between an atom of the substrate and one of the film.", "contact_potential_eV": "The film's work function less the substrate's, on the bare faces that join."}, "search": ["the learned potential PET-MAD, with D3's dispersion, relaxed 32 placings of 2 pairs of endings, and has a work of separation of 4.91 J/m² for this one", "W ends, before relaxing and in one cell of its face, in W₃, W at 1.3 Å, W₃ at 2.5 Å", "TiC ends, before relaxing and in one cell of its face, in TiC, TiC at 2.2 Å"], "other_endings": ["in the same DFT with W ending in W, W₃ at 1.3 Å, W at 2.5 Å, which ranks 0.74 J/m² behind: contact potential +0.29 eV and work of separation 3.55 J/m², with a bare work function of 4.38 eV for W and C–W nearest across (its joined cell's furthest atom, of W, moved 0.80 Å)"], "bonding": "shortest distance across 2.17 Å (C–W, the film's atom first); contacts within 1.17 times their covalent radii and 0.7 Å of both atoms' shortest: C–W 21.7 per nm² at 2.17–2.67 Å, Ti–W 21.7 per nm² at 2.68–3.35 Å", "structure": {"cell_A": [[5.037, 5.037, 0.0], [-5.037, 5.037, 0.0], [0.0, 0.0, 38.4]], "symbols": "W W W W W W W W W W W W W W W W W W W W W W W W W W W W W W W W W W W W W W W W Ti C Ti C Ti C Ti C Ti C Ti C Ti C Ti C Ti C Ti C Ti C Ti C Ti C Ti C Ti C Ti C Ti C Ti C Ti C Ti C Ti C Ti C Ti C Ti C Ti C Ti C Ti C Ti C Ti C Ti C", "substrate_atoms": 40, "positions_from_the_learned_potential_A": [[-0.01, 2.52, 7.3], [-5.04, 5.04, 8.26], [-2.52, 6.29, 8.5], [2.52, 3.79, 8.5], [-0.0, 2.52, 9.67], [2.52, 2.52, 10.95], [-3.78, 5.04, 10.92], [-1.25, 5.04, 10.92], [0.0, 2.52, 12.21], [0.0, 0.0, 13.45], [-2.52, 6.3, 13.45], [2.52, 3.78, 13.45], [-0.01, 2.52, 14.76], [2.52, 2.53, 15.9], [-3.78, 5.03, 15.94], [-1.26, 5.05, 15.93], [0.01, 2.53, 17.35], [0.0, 0.02, 18.45], [-2.54, 6.29, 18.3], [2.61, 3.78, 18.35], [-0.01, 7.55, 7.3], [0.0, 5.04, 8.26], [2.52, 6.29, 8.5], [-2.52, 3.79, 8.5], [-0.0, 7.55, 9.67], [-2.52, 2.52, 10.95], [1.25, 5.04, 10.92], [3.79, 5.04, 10.92], [0.0, 7.55, 12.21], [0.0, 5.04, 13.45], [2.52, 6.3, 13.45], [-2.52, 3.78, 13.45], [0.01, 7.56, 14.76], [-2.52, 2.52, 15.94], [1.26, 5.03, 15.93], [3.78, 5.05, 15.96], [0.0, 7.54, 17.34], [0.0, 5.01, 18.5], [2.46, 6.33, 18.37], [-2.48, 3.76, 18.37], [-0.56, 8.54, 31.02], [3.47, 5.52, 31.1], [3.47, 5.52, 28.97], [-0.56, 8.54, 28.98], [-0.56, 8.54, 26.85], [3.47, 5.52, 26.86], [3.47, 5.53, 24.75], [-0.56, 8.54, 24.72], [-0.58, 8.55, 22.64], [3.45, 5.52, 22.66], [3.5, 5.49, 20.68], [-0.63, 8.64, 20.27], [2.46, 7.54, 31.02], [-3.58, 4.51, 31.1], [-3.58, 4.51, 28.97], [2.46, 7.53, 28.98], [2.46, 7.54, 26.85], [-3.58, 4.51, 26.86], [-3.58, 4.51, 24.75], [2.46, 7.53, 24.71], [2.46, 7.54, 22.62], [-3.57, 4.51, 22.65], [-3.59, 4.57, 20.68], [2.47, 7.54, 20.25], [-1.57, 5.52, 31.02], [2.46, 2.5, 31.1], [2.46, 2.5, 28.97], [-1.57, 5.52, 28.98], [-1.57, 5.52, 26.85], [2.47, 2.5, 26.86], [2.46, 2.5, 24.75], [-1.56, 5.52, 24.7], [-1.53, 5.5, 22.62], [2.47, 2.5, 22.65], [2.44, 2.5, 20.69], [-1.57, 5.44, 20.08], [1.46, 4.51, 31.02], [0.45, 6.53, 31.1], [0.45, 6.53, 28.97], [1.45, 4.51, 28.98], [1.46, 4.51, 26.85], [0.45, 6.53, 26.86], [0.45, 6.53, 24.73], [1.44, 4.52, 24.7], [1.43, 4.54, 22.62], [0.44, 6.53, 22.54], [0.43, 6.73, 20.48], [1.48, 4.57, 20.11], [0.45, 1.49, 31.02], [-0.56, 3.5, 31.1], [-0.56, 3.51, 28.97], [0.45, 1.49, 28.98], [0.45, 1.49, 26.85], [-0.56, 3.5, 26.86], [-0.55, 3.51, 24.73], [0.45, 1.49, 24.72], [0.46, 1.48, 22.65], [-0.56, 3.51, 22.56], [-0.55, 3.3, 20.52], [0.49, 1.4, 20.36]], "relaxed_positions_A": [[-0.01, 2.52, 7.3], [-5.04, 5.04, 8.26], [-2.52, 6.29, 8.5], [2.52, 3.79, 8.5], [-0.0, 2.52, 9.67], [2.52, 2.52, 10.95], [-3.78, 5.04, 10.92], [-1.25, 5.04, 10.92], [0.0, 2.52, 12.21], [0.0, 0.0, 13.45], [-2.52, 6.3, 13.45], [2.52, 3.78, 13.45], [-0.0, 2.52, 14.76], [2.52, 2.53, 15.91], [-3.79, 5.03, 15.95], [-1.26, 5.06, 15.94], [0.0, 2.53, 17.31], [0.0, 0.02, 18.44], [-2.56, 6.27, 18.34], [2.62, 3.8, 18.39], [-0.01, 7.55, 7.3], [0.0, 5.04, 8.26], [2.52, 6.29, 8.5], [-2.52, 3.79, 8.5], [-0.0, 7.55, 9.67], [-2.52, 2.52, 10.95], [1.25, 5.04, 10.92], [3.79, 5.04, 10.92], [0.0, 7.55, 12.21], [0.0, 5.04, 13.45], [2.52, 6.3, 13.45], [-2.52, 3.78, 13.45], [0.01, 7.55, 14.76], [-2.52, 2.52, 15.95], [1.25, 5.02, 15.95], [3.79, 5.05, 15.95], [0.0, 7.55, 17.3], [-0.0, 5.01, 18.52], [2.43, 6.32, 18.38], [-2.45, 3.76, 18.39], [-0.56, 8.55, 31.08], [3.47, 5.52, 31.17], [3.47, 5.53, 29.04], [-0.56, 8.54, 29.05], [-0.56, 8.55, 26.92], [3.47, 5.52, 26.93], [3.47, 5.53, 24.82], [-0.56, 8.55, 24.78], [-0.57, 8.55, 22.73], [3.45, 5.53, 22.71], [3.52, 5.51, 20.72], [-0.63, 8.67, 20.33], [2.47, 7.54, 31.08], [-3.58, 4.52, 31.17], [-3.58, 4.52, 29.04], [2.46, 7.54, 29.05], [2.47, 7.54, 26.92], [-3.58, 4.51, 26.93], [-3.58, 4.51, 24.82], [2.47, 7.54, 24.77], [2.46, 7.54, 22.7], [-3.56, 4.51, 22.7], [-3.61, 4.54, 20.71], [2.47, 7.54, 20.27], [-1.56, 5.52, 31.08], [2.47, 2.5, 31.17], [2.47, 2.5, 29.04], [-1.57, 5.52, 29.05], [-1.56, 5.53, 26.92], [2.47, 2.5, 26.93], [2.47, 2.5, 24.83], [-1.55, 5.52, 24.76], [-1.52, 5.5, 22.71], [2.47, 2.5, 22.7], [2.44, 2.5, 20.72], [-1.57, 5.48, 20.09], [1.46, 4.52, 31.08], [0.45, 6.53, 31.17], [0.45, 6.53, 29.04], [1.46, 4.52, 29.05], [1.46, 4.52, 26.92], [0.45, 6.53, 26.93], [0.45, 6.53, 24.81], [1.45, 4.52, 24.76], [1.42, 4.54, 22.7], [0.44, 6.53, 22.6], [0.39, 6.77, 20.5], [1.48, 4.53, 20.12], [0.45, 1.5, 31.08], [-0.56, 3.51, 31.17], [-0.55, 3.51, 29.04], [0.45, 1.49, 29.05], [0.45, 1.5, 26.92], [-0.55, 3.51, 26.93], [-0.55, 3.51, 24.81], [0.46, 1.49, 24.78], [0.46, 1.48, 22.73], [-0.55, 3.51, 22.61], [-0.5, 3.28, 20.53], [0.5, 1.38, 20.41]], "largest_force_eV_per_A": 0.012}, "run_times": ["structure search with the learned potential PET-MAD and D3 (100 atoms): 139 s on 16 vCPUs (AMD EPYC).", "r²SCAN+rVV10 relaxation of a slab in our DFT code, 5 runs (40 to 100 atoms): 25 to 144 s each on 16 vCPUs (AMD EPYC, Intel Xeon).", "r²SCAN+rVV10 single point of a slab in our DFT code, 5 runs (40 to 100 atoms): 37 to 335 s each on 16 vCPUs (AMD EPYC, Intel Xeon)."]}